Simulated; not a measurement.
{"material": "TaC on diamond(001)", "family": "contacts to diamond", "design": {"semiconductor": "diamond", "face": "(001)", "contact": "TaC", "termination": null}, "name": "TaC on diamond(001)", "semiconductor": "diamond", "semiconductor_face": "(001)", "contact": "TaC", "contact_structure": "rock salt", "contact_space_group": "Fm-3m", "spin": "none, so any magnetic order is left out", "terminating_element": null, "segregated_element": null, "method": "Periodic cells of alternating semiconductor and contact, each with two interfaces and its own orientation of the contact, which takes the strain. The learned potential PET-MAD chose each cell's endings and arrangement. Our DFT code then relaxed all but the semiconductor's middle in r²SCAN (PAW, 480 eV). A barrier joins r²SCAN's Fermi level to the bulk's HSE06 band edges through the electrostatic potential in that middle, with spin–orbit coupling in the valence edge. It and the interface energy are means of the cell's two interfaces. The interface energy is against the bulk semiconductor and the strained contact, whose strain energy is the learned potential's, at the chemical potentials given, which are in the middle of any range that is left free, and against the pure element for any added atoms. That with no reservoir has each cell at the potentials that favour it least, of those that the two crystals allow. A relaxation has settled once its forces are under 0.12 eV/Å and the next step promises under 0.03 eV, or once they are under 0.35 eV/Å and two steps have gained under 0.03 eV.", "check_against_measurements": {"summary": "This method failed its comparison with measurements on such contacts. Against published hole barriers of 38 contacts on bare or terminated diamond, it was 0.62 eV off (root mean square), and 0.31 eV too high on average. The difference between two contacts or terminations was 0.66 eV off, which ties with the 0.67 eV of predicting none. Compounds and interface energies are unchecked. That comparison came before terminated faces were made to keep their order, and a rerun of most of those cases was no better. The calculated gap is 5.30 eV, against a measured 5.47 (as quoted by Baumann and Nemanich, Journal of Applied Physics 83, 2072, 1998). So these values are this method's, and aren't known to be a real contact's.", "properties": {}}, "notes": ["with one cell, the barrier is that of the arrangement found, and another search could give a different one", "every interface is clean and at 0 K; the search lets the outer 3 to 4 Å of each crystal mix, which for a reactive metal can take up most or all of the contact, as that may be only 11 Å thick", "the search is short and can miss the lowest arrangement, and the barriers have no image lowering or band bending", "the k-mesh is shifted to leave out the zone's centre, so states at a band's very edge aren't sampled; a negative barrier means that the Fermi level lies in the band, and its size is rough", "VASP supplied the band edges' small steps from the k-mesh to the true extrema, and the spin–orbit shift"], "electron_barrier_eV": 4.36, "hole_barrier_eV": 0.94, "hse06_band_gap_eV": 5.3, "interface_energy_J_per_m2": 5.15, "interface_energy_with_no_reservoir_J_per_m2": 5.15, "values_are": "means over the cells", "cells_without_a_result": 0, "barrier_standard_error_eV": 0.14, "barrier_standard_error_is": "from the 0.14 eV by which such a contact's cells usually scatter", "chemical_potentials_against_the_elements_eV": {"C": 0.0, "Ta": -1.49}, "cells": [{"contact_face": "(100)", "contact_strains_percent": [0.9, 0.9], "area_angstrom2": 50.7, "formula": "C204Ta30", "electron_barrier_eV": 4.36, "hole_barrier_eV": 0.94, "interface_energy_J_per_m2": 5.15, "k_mesh": [4, 4, 1], "largest_force_eV_per_angstrom": 0.271, "relaxation_settled": true, "thickest_mixed_layer_angstrom": 0.0, "contact_atoms": 58, "contact_atoms_over_3.6_angstrom_from_the_semiconductors": 40, "structure_from_the_learned_potential": {"lattice_angstrom": [[5.035, 5.035, 0.0], [-5.035, 5.035, 0.0], [3.442, -0.356, 33.619]], "species": ["C", "C", "C", "C", "Ta", "Ta", "Ta", "C", "Ta", "Ta", "Ta", "C", "Ta", "C", "Ta", "C", "Ta", "Ta", "C", "C", "C", "C", "C", "C", "C", "C", "C", "C", "C", "C", "C", "C", "C", "C", "C", "C", "C", "C", "C", "C", "C", "C", "C", "C", "C", "C", "C", "C", "C", "C", "C", "C", "C", "C", "C", "C", "C", "C", "C", "C", "C", "C", "C", "C", "C", "C", "C", "C", "C", "C", "C", "C", "C", "C", "C", "C", "C", "C", "C", "C", "C", "C", "C", "C", "C", "C", "C", "C", "C", "C", "C", "C", "C", "C", "C", "C", "C", "C", "C", "C", "C", "C", "C", "C", "C", "C", "C", "C", "C", "C", "C", "C", "C", "C", "C", "C", "C", "C", "C", "C", "C", "C", "C", "C", "C", "C", "C", "C", "C", "C", "C", "C", "C", "C", "C", "C", "C", "C", "C", "C", "C", "C", "C", "C", "C", "C", "C", "C", "C", "C", "C", "C", "C", "C", "C", "C", "C", "C", "C", "C", "C", "C", "C", "C", "C", "C", "C", "C", "C", "C", "C", "C", "C", "C", "C", "C", "C", "C", "C", "C", "C", "C", "C", "C", "C", "C", "C", "C", "C", "C", "C", "C", "C", "C", "C", "C", "C", "Ta", "C", "C", "Ta", "Ta", "Ta", "Ta", "Ta", "Ta", "Ta", "Ta", "Ta", "C", "C", "C", "C", "C", "C", "C", "C", "C", "C", "Ta", "Ta", "Ta", "Ta", "Ta", "C", "C", "C", "C", "C", "Ta", "Ta", "Ta", "Ta", "Ta"], "cartesian_positions_angstrom": [[-1.394, 3.795, -13.141], [2.653, 5.799, -13.091], [-0.392, 6.828, -12.971], [1.654, 2.804, -12.984], [1.652, 7.866, -13.154], [0.604, 4.793, -13.131], [-0.339, 1.789, -13.141], [-4.436, 4.796, -12.948], [-2.416, 5.813, -13.096], [3.621, 3.772, -12.988], [-1.348, 3.73, -10.986], [1.62, 7.814, -10.958], [-0.253, 6.759, -10.851], [0.565, 4.77, -10.901], [2.623, 5.941, -10.866], [-0.405, 1.846, -10.897], [1.484, 2.825, -10.778], [-4.382, 4.782, -10.768], [3.77, 3.798, -10.374], [-3.286, 6.299, -8.903], [-1.628, 6.306, -8.889], [3.305, 3.777, -8.858], [-1.704, 3.785, -8.817], [-3.312, 3.814, -8.813], [1.69, 3.752, -8.786], [1.71, 6.276, -8.778], [3.26, 6.286, -8.767], [-3.67, 5.056, -8.038], [1.343, 7.567, -8.049], [-1.344, 7.546, -8.033], [-1.339, 5.045, -8.028], [1.349, 2.502, -8.024], [1.326, 5.011, -8.024], [3.676, 5.04, -8.018], [-1.358, 2.513, -8.02], [0.004, 7.559, -7.226], [-0.002, 2.502, -7.217], [5.036, 5.047, -7.223], [-0.003, 5.028, -7.211], [-2.505, 5.055, -7.03], [-2.511, 7.536, -7.036], [2.515, 5.025, -7.022], [2.512, 7.564, -7.029], [0.003, 6.293, -6.286], [0.003, 8.815, -6.293], [-0.002, 3.771, -6.29], [-0.002, 1.254, -6.284], [2.506, 6.299, -6.175], [-2.519, 3.782, -6.182], [-2.511, 6.295, -6.175], [2.516, 3.769, -6.18], [1.246, 8.816, -5.342], [-1.244, 3.772, -5.346], [-1.246, 8.812, -5.34], [-1.241, 6.296, -5.338], [1.241, 6.299, -5.332], [1.249, 1.26, -5.341], [1.242, 3.767, -5.339], [3.79, 6.292, -5.339], [1.249, 7.557, -4.445], [-3.79, 5.036, -4.453], [-1.242, 5.033, -4.452], [-1.249, 2.519, -4.45], [1.243, 5.033, -4.447], [-1.244, 7.552, -4.448], [1.246, 2.515, -4.448], [3.789, 5.034, -4.447], [0.0, 0.0, -3.561], [0.0, 2.518, -3.561], [-2.518, 2.518, -3.561], [-2.518, 5.036, -3.561], [2.518, 2.518, -3.561], [2.518, 5.036, -3.561], [0.0, 5.036, -3.561], [0.0, 7.553, -3.561], [0.0, 1.259, -2.67], [0.0, 3.777, -2.67], [-2.518, 3.777, -2.67], [-2.518, 6.294, -2.67], [2.518, 3.777, -2.67], [2.518, 6.294, -2.67], [0.0, 6.294, -2.67], [0.0, 8.812, -2.67], [-3.777, 3.777, -1.78], [1.259, 1.259, -1.78], [-1.259, 1.259, -1.78], [-1.259, 3.777, -1.78], [-1.259, 6.294, -1.78], [3.777, 3.777, -1.78], [1.259, 3.777, -1.78], [1.259, 6.294, -1.78], [-3.777, 5.036, -0.89], [1.259, 2.518, -0.89], [-1.259, 2.518, -0.89], [-1.259, 5.036, -0.89], [-1.259, 7.553, -0.89], [3.777, 5.036, -0.89], [1.259, 5.036, -0.89], [1.259, 7.553, -0.89], [-2.518, 2.518, 0.0], [-2.518, 5.036, 0.0], [0.0, 0.0, 0.0], [0.0, 2.518, 0.0], [0.0, 5.036, 0.0], [0.0, 7.553, 0.0], [2.518, 2.518, 0.0], [2.518, 5.036, 0.0], [-2.518, 3.777, 0.89], [-2.518, 6.294, 0.89], [0.0, 1.259, 0.89], [0.0, 3.777, 0.89], [0.0, 6.294, 0.89], [0.0, 8.812, 0.89], [2.518, 3.777, 0.89], [2.518, 6.294, 0.89], [-1.259, 1.259, 1.78], [-1.259, 3.777, 1.78], [-3.777, 3.777, 1.78], [1.259, 1.259, 1.78], [1.259, 3.777, 1.78], [1.259, 6.294, 1.78], [-1.259, 6.294, 1.78], [3.777, 3.777, 1.78], [-1.259, 2.518, 2.67], [-1.259, 5.036, 2.67], [-3.777, 5.036, 2.67], [1.259, 2.518, 2.67], [1.259, 5.036, 2.67], [1.259, 7.553, 2.67], [-1.259, 7.553, 2.67], [3.777, 5.036, 2.67], [0.0, 0.0, 3.561], [0.0, 2.518, 3.561], [-2.518, 2.518, 3.561], [-2.518, 5.036, 3.561], [2.518, 2.518, 3.561], [2.518, 5.036, 3.561], [0.0, 5.036, 3.561], [0.0, 7.553, 3.561], [-2.516, 3.774, 4.441], [2.527, 3.778, 4.44], [2.517, 6.296, 4.44], [-2.516, 6.293, 4.44], [-0.008, 3.778, 4.452], [-0.005, 1.262, 4.449], [-0.0, 6.292, 4.452], [0.005, 8.811, 4.45], [-1.278, 3.779, 5.344], [3.759, 6.29, 5.337], [1.274, 3.772, 5.324], [1.273, 6.298, 5.337], [-1.273, 6.298, 5.336], [-3.764, 6.3, 5.328], [3.77, 3.774, 5.332], [-3.76, 3.774, 5.334], [1.277, 2.516, 6.214], [1.27, 5.035, 6.215], [-1.273, 2.516, 6.224], [-1.273, 5.045, 6.226], [3.758, 5.025, 6.216], [-3.759, 5.036, 6.215], [-1.273, 7.556, 6.228], [1.278, 7.555, 6.23], [0.006, 2.517, 7.039], [-0.002, 5.048, 7.054], [0.0, 10.056, 7.046], [0.0, 7.552, 7.077], [2.515, 5.033, 7.152], [-2.519, 2.519, 7.173], [-2.517, 5.039, 7.172], [-2.518, 7.547, 7.169], [-0.008, 1.245, 7.877], [0.007, 3.789, 7.878], [0.016, 8.804, 7.931], [0.003, 6.3, 7.936], [2.512, 6.294, 8.082], [2.53, 3.769, 8.085], [-2.507, 3.79, 8.105], [-2.517, 6.286, 8.116], [-1.187, 1.246, 8.881], [-1.15, 3.766, 8.884], [1.152, 1.266, 8.877], [1.182, 3.784, 8.881], [1.175, 6.306, 8.91], [-1.16, 8.805, 8.903], [1.182, 8.808, 8.954], [-1.164, 6.3, 8.974], [-0.781, 2.504, 9.61], [0.758, 2.521, 9.603], [4.186, 5.034, 9.644], [0.86, 5.036, 9.659], [-4.27, 5.075, 9.752], [-0.752, 4.981, 9.769], [0.837, 7.56, 9.794], [-0.81, 7.563, 9.798], [-3.931, 5.364, 11.303], [-1.024, 4.56, 11.369], [0.021, 2.471, 11.697], [2.028, 3.506, 11.743], [3.058, 6.41, 11.759], [-2.046, 6.544, 11.683], [3.938, 4.455, 11.705], [-2.897, 3.358, 11.711], [1.156, 5.451, 11.755], [-4.043, 5.418, 13.82], [-0.926, 4.514, 13.847], [0.035, 7.474, 13.935], [2.074, 3.472, 13.959], [3.026, 6.443, 13.976], [-2.013, 6.462, 13.778], [-2.959, 3.462, 13.812], [4.074, 4.461, 13.884], [0.03, 2.443, 13.893], [1.031, 5.459, 13.932], [-0.982, 4.453, 16.09], [3.057, 6.474, 16.181], [2.04, 3.449, 16.132], [-3.991, 5.456, 16.044], [0.036, 7.477, 16.129], [4.069, 4.447, 16.086], [-1.974, 6.47, 16.017], [-2.996, 3.45, 16.042], [1.029, 5.474, 16.124], [0.036, 2.433, 16.072], [-2.988, 3.452, 18.372], [1.037, 5.464, 18.356], [0.028, 2.438, 18.288], [4.072, 4.453, 18.294], [-1.983, 6.459, 18.261], [2.052, 3.448, 18.323], [-3.992, 5.465, 18.324], [0.04, 7.473, 18.381], [-0.974, 4.45, 18.391], [3.045, 6.473, 18.414]]}, "structure_relaxed_in_r2scan": {"lattice_angstrom": [[5.035, 5.035, 0.0], [-5.035, 5.035, 0.0], [3.416, -0.382, 33.632]], "species": ["C", "C", "C", "C", "Ta", "Ta", "Ta", "C", "Ta", "Ta", "Ta", "C", "Ta", "C", "Ta", "C", "Ta", "Ta", "C", "C", "C", "C", "C", "C", "C", "C", "C", "C", "C", "C", "C", "C", "C", "C", "C", "C", "C", "C", "C", "C", "C", "C", "C", "C", "C", "C", "C", "C", "C", "C", "C", "C", "C", "C", "C", "C", "C", "C", "C", "C", "C", "C", "C", "C", "C", "C", "C", "C", "C", "C", "C", "C", "C", "C", "C", "C", "C", "C", "C", "C", "C", "C", "C", "C", "C", "C", "C", "C", "C", "C", "C", "C", "C", "C", "C", "C", "C", "C", "C", "C", "C", "C", "C", "C", "C", "C", "C", "C", "C", "C", "C", "C", "C", "C", "C", "C", "C", "C", "C", "C", "C", "C", "C", "C", "C", "C", "C", "C", "C", "C", "C", "C", "C", "C", "C", "C", "C", "C", "C", "C", "C", "C", "C", "C", "C", "C", "C", "C", "C", "C", "C", "C", "C", "C", "C", "C", "C", "C", "C", "C", "C", "C", "C", "C", "C", "C", "C", "C", "C", "C", "C", "C", "C", "C", "C", "C", "C", "C", "C", "C", "C", "C", "C", "C", "C", "C", "C", "C", "C", "C", "C", "C", "C", "C", "C", "C", "C", "Ta", "C", "C", "Ta", "Ta", "Ta", "Ta", "Ta", "Ta", "Ta", "Ta", "Ta", "C", "C", "C", "C", "C", "C", "C", "C", "C", "C", "Ta", "Ta", "Ta", "Ta", "Ta", "C", "C", "C", "C", "C", "Ta", "Ta", "Ta", "Ta", "Ta"], "cartesian_positions_angstrom": [[-1.369, 3.835, -13.118], [2.676, 5.837, -13.108], [-0.364, 6.85, -12.993], [1.685, 2.832, -13.016], [1.676, 7.921, -13.09], [0.661, 4.819, -13.101], [-0.357, 1.808, -13.092], [-4.402, 4.84, -12.974], [-2.387, 5.855, -13.098], [3.68, 3.824, -13.076], [-1.307, 3.787, -10.949], [1.654, 7.845, -10.942], [-0.233, 6.764, -10.845], [0.617, 4.799, -10.914], [2.644, 5.98, -10.923], [-0.358, 1.913, -10.91], [1.529, 2.866, -10.771], [-4.372, 4.809, -10.716], [3.792, 3.809, -10.4], [-3.29, 6.291, -8.924], [-1.621, 6.301, -8.9], [3.331, 3.777, -8.856], [-1.708, 3.786, -8.818], [-3.313, 3.807, -8.806], [1.702, 3.76, -8.791], [1.728, 6.284, -8.764], [3.258, 6.284, -8.767], [-3.676, 5.062, -8.028], [1.336, 7.571, -8.038], [-1.334, 7.549, -8.039], [-1.338, 5.045, -8.03], [1.353, 2.506, -8.028], [1.334, 5.013, -8.02], [3.674, 5.034, -8.015], [-1.36, 2.518, -8.025], [0.001, 7.562, -7.22], [-0.002, 2.507, -7.223], [5.036, 5.046, -7.22], [-0.003, 5.03, -7.214], [-2.502, 5.058, -7.03], [-2.506, 7.536, -7.038], [2.509, 5.016, -7.014], [2.516, 7.564, -7.02], [0.007, 6.295, -6.29], [0.002, 8.817, -6.29], [-0.001, 3.772, -6.292], [-0.006, 1.26, -6.288], [2.516, 6.292, -6.178], [-2.516, 3.788, -6.18], [-2.516, 6.297, -6.176], [2.514, 3.764, -6.176], [1.248, 8.817, -5.342], [-1.243, 3.782, -5.34], [-1.247, 8.805, -5.341], [-1.241, 6.296, -5.344], [1.248, 6.294, -5.34], [1.243, 1.261, -5.34], [1.242, 3.771, -5.34], [3.788, 6.295, -5.336], [1.245, 7.555, -4.452], [-3.791, 5.037, -4.451], [-1.243, 5.041, -4.451], [-1.246, 2.522, -4.451], [1.244, 5.034, -4.451], [-1.242, 7.549, -4.45], [1.243, 2.517, -4.449], [3.79, 5.032, -4.452], [0.0, 0.0, -3.561], [0.0, 2.518, -3.561], [-2.518, 2.518, -3.561], [-2.518, 5.036, -3.561], [2.518, 2.518, -3.561], [2.518, 5.036, -3.561], [0.0, 5.036, -3.561], [0.0, 7.553, -3.561], [0.0, 1.259, -2.67], [0.0, 3.777, -2.67], [-2.518, 3.777, -2.67], [-2.518, 6.294, -2.67], [2.518, 3.777, -2.67], [2.518, 6.294, -2.67], [0.0, 6.294, -2.67], [0.0, 8.812, -2.67], [-3.777, 3.777, -1.78], [1.259, 1.259, -1.78], [-1.259, 1.259, -1.78], [-1.259, 3.777, -1.78], [-1.259, 6.294, -1.78], [3.777, 3.777, -1.78], [1.259, 3.777, -1.78], [1.259, 6.294, -1.78], [-3.777, 5.036, -0.89], [1.259, 2.518, -0.89], [-1.259, 2.518, -0.89], [-1.259, 5.036, -0.89], [-1.259, 7.553, -0.89], [3.777, 5.036, -0.89], [1.259, 5.036, -0.89], [1.259, 7.553, -0.89], [-2.518, 2.518, 0.0], [-2.518, 5.036, 0.0], [0.0, 0.0, 0.0], [0.0, 2.518, 0.0], [0.0, 5.036, 0.0], [0.0, 7.553, 0.0], [2.518, 2.518, 0.0], [2.518, 5.036, 0.0], [-2.518, 3.777, 0.89], [-2.518, 6.294, 0.89], [0.0, 1.259, 0.89], [0.0, 3.777, 0.89], [0.0, 6.294, 0.89], [0.0, 8.812, 0.89], [2.518, 3.777, 0.89], [2.518, 6.294, 0.89], [-1.259, 1.259, 1.78], [-1.259, 3.777, 1.78], [-3.777, 3.777, 1.78], [1.259, 1.259, 1.78], [1.259, 3.777, 1.78], [1.259, 6.294, 1.78], [-1.259, 6.294, 1.78], [3.777, 3.777, 1.78], [-1.259, 2.518, 2.67], [-1.259, 5.036, 2.67], [-3.777, 5.036, 2.67], [1.259, 2.518, 2.67], [1.259, 5.036, 2.67], [1.259, 7.553, 2.67], [-1.259, 7.553, 2.67], [3.777, 5.036, 2.67], [0.0, 0.0, 3.561], [0.0, 2.518, 3.561], [-2.518, 2.518, 3.561], [-2.518, 5.036, 3.561], [2.518, 2.518, 3.561], [2.518, 5.036, 3.561], [0.0, 5.036, 3.561], [0.0, 7.553, 3.561], [-2.514, 3.777, 4.445], [2.516, 3.777, 4.444], [2.516, 6.294, 4.444], [-2.518, 6.295, 4.445], [-0.004, 3.777, 4.456], [0.002, 1.258, 4.455], [-0.0, 6.295, 4.457], [0.001, 8.811, 4.457], [-1.275, 3.777, 5.345], [3.761, 6.291, 5.336], [1.271, 3.776, 5.338], [1.274, 6.294, 5.342], [-1.274, 6.299, 5.343], [-3.76, 6.293, 5.342], [3.76, 3.778, 5.338], [-3.759, 3.777, 5.342], [1.277, 2.517, 6.227], [1.275, 5.038, 6.229], [-1.276, 2.515, 6.224], [-1.272, 5.043, 6.231], [3.759, 5.031, 6.229], [-3.762, 5.032, 6.233], [-1.271, 7.558, 6.235], [1.27, 7.553, 6.233], [-0.001, 2.519, 7.05], [-0.0, 5.048, 7.068], [-0.002, 10.06, 7.065], [-0.001, 7.551, 7.084], [2.516, 5.033, 7.177], [-2.523, 2.528, 7.175], [-2.514, 5.039, 7.184], [-2.511, 7.544, 7.18], [-0.01, 1.25, 7.886], [0.007, 3.787, 7.891], [0.006, 8.8, 7.94], [-0.001, 6.304, 7.95], [2.514, 6.304, 8.09], [2.524, 3.763, 8.098], [-2.514, 3.788, 8.117], [-2.524, 6.289, 8.126], [-1.183, 1.252, 8.884], [-1.154, 3.768, 8.89], [1.145, 1.268, 8.888], [1.178, 3.781, 8.887], [1.18, 6.305, 8.916], [-1.17, 8.803, 8.918], [1.179, 8.816, 8.964], [-1.175, 6.293, 8.984], [-0.792, 2.51, 9.634], [0.773, 2.522, 9.64], [4.191, 5.045, 9.667], [0.853, 5.029, 9.675], [-4.259, 5.086, 9.759], [-0.751, 4.973, 9.773], [0.853, 7.555, 9.82], [-0.814, 7.561, 9.833], [-3.936, 5.376, 11.346], [-0.994, 4.592, 11.396], [0.038, 2.481, 11.73], [2.062, 3.549, 11.788], [3.063, 6.406, 11.783], [-2.088, 6.589, 11.672], [3.984, 4.481, 11.714], [-2.844, 3.353, 11.67], [1.153, 5.456, 11.754], [-4.015, 5.475, 13.903], [-0.939, 4.485, 13.887], [0.059, 7.503, 13.954], [2.06, 3.492, 13.957], [3.094, 6.451, 13.951], [-1.974, 6.484, 13.807], [-2.965, 3.472, 13.823], [4.101, 4.47, 13.9], [0.05, 2.461, 13.931], [1.04, 5.479, 13.941], [-0.962, 4.469, 16.104], [3.059, 6.49, 16.157], [2.064, 3.458, 16.142], [-3.975, 5.472, 16.083], [0.052, 7.493, 16.125], [4.068, 4.479, 16.119], [-1.951, 6.477, 16.073], [-2.97, 3.444, 16.111], [1.059, 5.478, 16.139], [0.042, 2.48, 16.106], [-2.98, 3.458, 18.374], [1.054, 5.47, 18.367], [0.043, 2.448, 18.336], [4.072, 4.474, 18.328], [-1.963, 6.477, 18.32], [2.086, 3.442, 18.343], [-3.992, 5.461, 18.332], [0.042, 7.492, 18.346], [-0.964, 4.491, 18.348], [3.05, 6.486, 18.396]]}}], "run_times": ["structure search with the learned potential PET-MAD (234 atoms): 1,398 s on 16 vCPUs (AMD EPYC).", "r²SCAN relaxation in our DFT code (234 atoms): 415 s on 16 vCPUs (AMD EPYC).", "r²SCAN single point in our DFT code (234 atoms): 507 s on 16 vCPUs (AMD EPYC)."]}